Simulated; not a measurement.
{"step": "HCl* → Cl* + H*", "covered_by": "Cl*, 4 in the cell, or 4.0 a nm²", "face": "Rh(111)", "about": "Part of a network of reactions for the thermal atomic layer deposition of Rh on itself. The slab was cut from the crystal at rev-vdW-DF2's lattice (a = 3.811 Å), and is 6.6 Å thick, with its lowest 50% of atoms held. In rev-vdW-DF2's tests of this slab with Cl, CO and an adatom, a finer k-mesh than the energies' moved an energy of adsorption by up to 0.01 eV (0.6%), a wider cell (where the site was the same) by 0.04 eV (2.1%), and more held layers by 0.06 eV (3.0%), where the percentages are of those energies' mean size. The clean slab has no moment in rev-vdW-DF2, but r²SCAN+rVV10 has a magnetic state that is 3 meV an atom lower, which isn't used.", "method": "Plane-wave PAW DFT in our DFT code. rev-vdW-DF2 made the structures and vibrations, from starts that learned potentials proposed, and r²SCAN+rVV10, optB88-vdW and RPBE are single points on those structures. optB88-vdW is close kin to rev-vdW-DF2, so their agreement shows little. RPBE has no dispersion, so it binds large fragments too weakly, to the slab and to each other. A star marks what is adsorbed. Energies are electronic, with no zero-point energy unless they say so. PET-MAD ran with D3 dispersion. The slab is Rh64, with its lowest 32 atoms held, in a cell of 1.01 nm² by 22.5 Å, with a dipole correction. Its k-mesh is 2×2 shifted for structures and 3×3 shifted for energies, which are extrapolated from a Gaussian smearing of 0.2 eV. Each energy had a search for lower electronic states. rev-vdW-DF2's also tested for a magnet, and the other methods have spin only where it found one. In a bond or a structure the slab's atoms are marked (s) and the layer's (l), and z is from the slab's highest atom under the layer alone. Atoms count as bonded within 1.22 times the sum of their covalent radii plus 0.1 Å, and hollows of different stacking aren't told apart. Wavenumbers are with the slab held still, so by the reduced mass the stretch of a bond to one of its atoms is too low, by up to about half where that atom is much the lighter. The layer is held still too, so the stretch of a heavy atom's bond to one of its light atoms can be several times too low. The layer's copies are spectators, and whatever the equation names is added to them. Every structure has that same count, which stay whole on the slab but are arranged anew, and its energy is taken against the layer alone, as its own search arranged it, which needn't be the lowest way. What is added can squeeze the spectators into the rest of a small cell, which can cost more than on a wide face at this coverage. Only a metal atom that is added, bare or in a complex, may bond to spectators, and not if one of its ligands is their like. Any other bond to one counts as another species, and so as another step. Whether such a layer would form, or last at a process's temperature, isn't tested here. Each reactant and product is at its lowest found, in a cell of its own with the whole layer.", "the_layer_alone_in_rev-vdW-DF2": {"copies_by_their_bonds": {"Cl to 3 Rh": 4}}, "search": "The learned potential PET-MAD began 18 scans and 40 guesses with the bonds half made, tried tops in 32 further arrangements of the spectators, and refined the lowest. DFT tried 3 of its lowest paths, and a lower one may exist. Moves between sites, of the spectators too, are taken to be faster than the step.", "known_errors": ["Against 15 barriers of small molecules on Ru, Rh, Ir and NiAl, derived from measurements (three are those of functionals that match molecular beams, one of them RPBE), the mean absolute error was 0.41 eV (46% of the mean size) in rev-vdW-DF2, 0.50 (55%) in r²SCAN+rVV10, 0.35 (39%) in optB88-vdW and 0.16 (18%) in RPBE. On average rev-vdW-DF2 put the 7 from the gas 0.56 eV (77%) too low, the 5 splittings on the surface 0.29 eV (31%) too low and the 3 recombinations 0.28 eV (22%) too high. In rev-vdW-DF2, 29 differences between them of over 0.2 eV (0.87 on average) were 58% off, and 86% had the right sign. So rev-vdW-DF2 missed our pass mark (0.2 eV and 25%, with differences under 50% off and 85% right in sign). RPBE met it. Trends between faces are barely tested. No measured case had a halogen, a precursor or a large ligand, or was on Mo or a silicide.", "That check is of clean faces. Among spectators only two values were checked, water's binding among O on Ru and CO's barrier to burning among O on Rh (with 0.44 of a layer, against the measured 0.5), and the mean absolute error was 0.18 eV (20% of the mean size) in rev-vdW-DF2, 0.33 (37%) in r²SCAN+rVV10, 0.18 (21%) in optB88-vdW and 0.27 (30%) in RPBE. These are too few for a pass.", "A lower arrangement may exist. A fragment that is no step's reactant has seldom had such a start.", "Of 161 random states and tops on covered faces, a search twice as long from another seed found one lower by over 0.1 eV for 29 (18%), by 1.12 eV at most, and only a higher one for 25. It found one for 1 of the 2 that had none.", "In 14 random cases with no spin in the narrower cells, VASP's r²SCAN+rVV10 gave the saddles' heights over their two ends within 0.008 eV of this program's on average (1.0% of their mean size), and 0.04 eV at worst."], "outcome": "The top is a saddle that was converged on DFT's forces, with a negative curvature along its mode. DFT relaxations from its two sides gave the structures before and after it. Those could stop at 0.05 eV/Å, so either may be a shelf and no true minimum. The saddle's mode hardly changes the reacting Cl–H distance, so it's mainly another motion, such as a turn, a slide or an approach to the slab.", "top_above_the_reactants_eV": {"covered": {"rev-vdW-DF2": 0.02, "r²SCAN+rVV10": 0.03, "optB88-vdW": 0.03, "RPBE": 0.04, "range": "0.02 eV, of values near zero (0.01 eV without RPBE)"}, "clean": {"rev-vdW-DF2": 0.0, "r²SCAN+rVV10": 0.0, "optB88-vdW": 0.0, "RPBE": 0.0}}, "top_above_the_free_molecule_eV": {"covered": {"rev-vdW-DF2": -0.29, "r²SCAN+rVV10": -0.42, "optB88-vdW": -0.3, "RPBE": 0.34, "range": "0.76 eV, 225% of their mean size (0.13 eV without RPBE)", "signs": "differ, but only by RPBE's"}, "clean": {"rev-vdW-DF2": -0.32, "r²SCAN+rVV10": -0.44, "optB88-vdW": -0.34, "RPBE": 0.16}}, "top_above_the_products_eV": {"covered": {"rev-vdW-DF2": 1.02, "r²SCAN+rVV10": 1.16, "optB88-vdW": 0.97, "RPBE": 0.87, "range": "0.29 eV, 29% of their mean size (0.19 eV without RPBE)"}, "clean": {"rev-vdW-DF2": 1.52, "r²SCAN+rVV10": 1.73, "optB88-vdW": 1.44, "RPBE": 1.28}}, "reaction_energy_eV": {"covered": {"rev-vdW-DF2": -1.01, "r²SCAN+rVV10": -1.13, "optB88-vdW": -0.93, "RPBE": -0.83, "range": "0.30 eV, 31% of their mean size (0.20 eV without RPBE)", "signs": "agree"}, "clean": {"rev-vdW-DF2": -1.52, "r²SCAN+rVV10": -1.73, "optB88-vdW": -1.43, "RPBE": -1.29}}, "rise_of_the_top_from_the_clean_face_eV": {"rev-vdW-DF2": 0.03, "r²SCAN+rVV10": 0.02, "optB88-vdW": 0.04, "RPBE": 0.18, "range": "0.16 eV, of values near zero (0.02 eV without RPBE)", "signs": "too near zero to tell"}, "rates": {"about": "By transition-state theory, at kT/h over the highest in free energy of the top and the two sides, with no tunnelling, diffusion or count of equivalent paths. Where two fragments meet, a constant is per site, and is to be multiplied by both coverages. The adsorbate's atoms vibrate harmonically on a rigid slab, with imaginary modes and those under 50 cm⁻¹ raised to that, which understates the entropy of what is loosely bound. They leave out the layer's own vibrations and the entropy of its arrangements.", "°C": [200, 300, 400], "forward": {"rev-vdW-DF2_zero_point_change_to_the_top_eV": -0.05, "rev-vdW-DF2_prefactor_over_the_top_at_300_°C_per_s": "6.1e+12", "log10_rate_constant_per_s": {"rev-vdW-DF2": [13.0, 13.1, 13.0], "r²SCAN+rVV10": [12.9, 12.9, 12.9], "optB88-vdW": [12.9, 12.9, 12.9], "RPBE": [12.8, 12.9, 12.9], "range": [0.2, 0.2, 0.1], "range_without_RPBE": [0.1, 0.2, 0.1]}}, "backward": {"rev-vdW-DF2_zero_point_change_to_the_top_eV": -0.04, "rev-vdW-DF2_prefactor_over_the_top_at_300_°C_per_s": "9.3e+13", "log10_rate_constant_per_s": {"rev-vdW-DF2": [3.3, 5.3, 6.7], "r²SCAN+rVV10": [1.9, 4.1, 5.6], "optB88-vdW": [4.0, 5.8, 7.1], "RPBE": [5.0, 6.7, 7.8], "range": [3.1, 2.6, 2.2], "range_without_RPBE": [2.1, 1.7, 1.5]}}, "from_the_gas": {"about": "Of an ideal gas that is trapped at every collision, and then either leaves or takes this step, on 15 sites a nm². It assumes a free way to where the path begins, which may be a ready hole in the layer, so the real chance may be orders of magnitude lower.", "collisions_per_site_and_s_at_10_Pa": [13000.0, 12000.0, 11000.0], "log10_chance_per_collision_if_the_way_in_is_free": {"rev-vdW-DF2": [0.0, -0.1, -0.1], "r²SCAN+rVV10": [0.0, 0.0, 0.0], "optB88-vdW": [0.0, 0.0, -0.1], "RPBE": [-5.4, -4.7, -4.1], "range": [5.4, 4.7, 4.1], "range_without_RPBE": [0.0, 0.1, 0.1]}}}, "in_rev-vdW-DF2": {"apart": {"HCl*": "Cl to 1 Rh", "Cl*": "Cl to 3 Rh", "H*": "H to 3 Rh"}, "along_the_path": {"before": {"eV_against_the_top_on_the_structures_mesh": -0.02, "parting_Cl1–H2_Å": 1.31, "bonded": "Cl to 1 Rh"}, "top": {"eV_against_the_top_on_the_structures_mesh": 0.0, "parting_Cl1–H2_Å": 1.34, "bonded": "Cl to 1 Rh"}, "after": {"eV_against_the_top_on_the_structures_mesh": -0.73, "parting_Cl1–H2_Å": 3.14, "bonded": "Cl to 1 Rh; H to 3 Rh"}}, "at_the_top": {"bonds_to_the_slab_Å": {"Cl1–Rh(s)": [2.67]}, "own_bonds_Å": {"Cl1–H2": 1.34}, "bader_charge_e": 0.01, "bader_charges_e": {"Cl1": -0.28, "H2": 0.29}, "work_function_eV": {"the_layer_alone": 5.21, "with_it": 5.14}, "wavenumbers_cm-1": "138i 76 86 106 205 2218", "to_the_nearest_spectators_Å": ["H2–Cl(l) 2.75", "Cl1–Cl(l) 3.46", "Cl1–Cl(l) 3.48"], "structure_Å": "Cl1 0.00 0.00 2.65; H2 1.21 0.07 2.08; Rh(s) -0.32 -0.19 0.01; Cl(l) 3.74 -0.98 1.86; Cl(l) -3.07 1.38 1.85; Cl(l) -0.34 -3.36 1.84"}}, "notes": ["The clean face's top is no saddle.", "In RPBE the reactant lies above the free molecule at this structure, so barriers and rates from that state mean little there."], "doubts": ["The barrier to getting through the layer from the gas has no estimate here, and may be what limits this step.", "Some of these results are doubtful; see the notes after them."], "notes_on_the_results": {"doubts": ["In rev-vdW-DF2 1 of 5 starts of HCl* didn't stay as they were. The lowest of those became Cl* + H*, 0.71 eV below the given state, which may be short-lived."]}, "run_times": ["a search for a fragment's layers with the learned potential PET-MAD (80 atoms): 1,320 s on 16 vCPUs (AMD EPYC).", "anneals by molecular dynamics, and relaxations with a learned potential, and not DFT (68 atoms): 90 s on one shared H100.", "relaxations with a learned potential, and not DFT (68 atoms): 1 s on one shared H100.", "rev-vdW-DF2 relaxation of a slab in our DFT code, 4 runs (68 atoms): 31 to 46 s each on 16 vCPUs (AMD EPYC).", "rev-vdW-DF2 single point on a slab in our DFT code, with a search for lower electronic states, 3 runs (68 to 70 atoms): 21 to 275 s each on 16 vCPUs (AMD EPYC).", "a search for a fragment's poses with the learned potential PET-MAD (66 atoms): 140 s on 16 vCPUs (AMD EPYC).", "a search for a step's saddles with the learned potential PET-MAD, 2 runs (66 to 70 atoms): 892 to 1,580 s each on 16 vCPUs (AMD EPYC).", "a search for a fragment's poses among spectators with the learned potential PET-MAD (70 atoms): 196 s on 16 vCPUs (AMD EPYC).", "rev-vdW-DF2 search for a saddle and its ends in our DFT code, with the learned potential PET-MAD choosing the steps (70 atoms): 530 s on 16 vCPUs (AMD EPYC).", "r²SCAN+rVV10 single point on a slab in our DFT code, with a search for lower electronic states, 2 runs (68 to 70 atoms): 103 to 126 s each on 16 vCPUs (AMD EPYC).", "optB88-vdW single point on a slab in our DFT code, with a search for lower electronic states, 2 runs (68 to 70 atoms): 35 to 36 s each on 16 vCPUs (AMD EPYC).", "RPBE single point on a slab in our DFT code, with a search for lower electronic states, 2 runs (68 to 70 atoms): 30 to 31 s each on 16 vCPUs (AMD EPYC).", "rev-vdW-DF2 force constants of an adsorbate by finite differences in our DFT code (70 atoms): 144 s on 16 vCPUs (AMD EPYC)."]}